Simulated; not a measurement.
{"formula": "NaCoFeF6", "space_group": "P-31c", "property": "refractive index and optical absorption", "method": {"name": "r²SCAN+U by independent particles, moved to HSE06's gap, without excitons, local fields, phonons or spin–orbit coupling", "program": "dft", "known_error": "We have no test on magnets, and in our tests on 54 other crystals with direct gaps over 1.2 eV, it missed the refractive index measured below the gap by 3% on average."}, "notes": ["In a magnet one shift for all transitions is crude, and those within an ion's own shell, which colour many such crystals, are missing.", "The onsets share the error of HSE06's gap. In our tests on 44 magnetic insulators of 3d metals, HSE06 missed the measured gap, mostly an edge of absorption, by 0.7 eV on average, and was usually too wide.", "The remaining notes are on the crystal's structure and ground state.", "In our tests on five chlorides and bromides, the gap in r²SCAN with a U was up to 1.5 eV too narrow. We have tested no fluoride, whose gap may be several eV too narrow.", "r²SCAN+U can choose the wrong magnetic order, or give one to a crystal that really has none."], "caution": "The crystal's structure or ground state is in some doubt; see the notes after the results.", "structure": {"cell": {"a": 5.273, "c": 9.562}, "sites": [["Na", "2b", 0, 0, 0], ["Co", "2c", "1/3", "2/3", 0.25], ["Fe", "2d", "2/3", "1/3", 0.25], ["F", "12i", 0.0144, 0.3647, 0.64]], "relaxed_in": "r²SCAN+U (U = 2.3 eV on Co and 2.5 eV on Fe)", "starting_structure": "a calculated one from the Alexandria database"}, "values": {"refractive_index_at_long_wavelengths": 1.5, "electronic_permittivity": 2.24, "refractive_index_at_589_nm": 1.52, "refractive_index_at_589_nm_by_polarisation": {"across c": 1.53, "along c": 1.48}, "birefringence_at_long_wavelengths": 0.049, "birefringence_at_589_nm": 0.055, "abbe_number": 33, "onset_of_direct_absorption_at_1_per_μm_eV": 3.29, "onset_above_band_gap_eV": 0.02, "onset_of_direct_absorption_at_10_per_μm_eV": 5.74, "direct_absorption_at_589_nm_per_μm": 0, "efficiency_of_an_ideal_solar_cell_0.5_μm_thick_by_direct_absorption_percent": 0.8}, "ground_state": {"method": "r²SCAN+U", "program": "dft", "energy_above_hull_meV_per_atom": 17, "magnetic_order": "antiferromagnetic", "kind_of_order_is_decided_in_this_method": false}, "notes_on_the_results": {"notes": ["Every transition is moved up by 0.86 eV, which makes the least direct gap 3.29 eV, as in HSE06. The band gap in HSE06 is 3.27 eV, and without phonons nothing is absorbed between the two.", "The transition across r²SCAN+U's least direct gap, at Γ, is weak: its Kane energy 2|p|²/m is 0.01 eV, as a mean over polarisations (0.02 across c and 0.00 along c). That is summed over the 2 transitions within about 0.03 eV of the lowest. No transition at that point up to 3.0 eV higher has a mean Kane energy of 1 eV.", "The polarisations' onsets lie close together: their spread, from where one reaches 1 per μm to where all do, is 0.03 eV.", "Up to 10 eV, the mean ε₂, smoothed by 0.1 eV, has 7 peaks, of which the lowest in energy and the most prominent are 0.25 at 4.4 eV, 1.3 at 6.5 eV, 1.6 at 7.4 eV and 1.9 at 9.2 eV.", "The remaining notes are on the crystal's structure and ground state.", "The magnetic order is undecided, since the lowest states are too close to rank with confidence."]}, "run_times": {"this_property": ["HSE06 single point with band energies (18 atoms, 48 k-points, bands at 2 k-points, spin-polarised): 48 s on 16 vCPUs (AMD EPYC).", "r²SCAN+U single point with independent-particle optics (18 atoms, 196 k-points, 156 bands, k·p interpolation between the k-points, spin-polarised): 40 s on 16 vCPUs (Intel Xeon).", "r²SCAN+U single point with independent-particle optics (18 atoms, 196 k-points, 1 k-point for the optics, 46 empty bands, spin-polarised): 27 s on 16 vCPUs (AMD EPYC).", "Together these used 31 vCPU-minutes."]}}